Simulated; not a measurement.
{"formula": "Tl4MnPu3O12", "space_group": "Im-3m", "property": "refractive index and optical absorption", "method": {"name": "r²SCAN by independent particles, moved to HSE06's gap, without excitons, local fields, phonons or spin–orbit coupling", "program": "dft", "known_error": "In our test on PbTe, whose gap spin–orbit coupling nearly closes, this method falsely made it a solar cell of 28% efficiency."}, "notes": ["Spin–orbit coupling, which is left out, splits a partly filled f shell, and may change the gap and this spectrum markedly.", "HSE06 can hold up moments and open a false gap in a compound that is really a metal, as many with one d electron or a mixed valence are.", "The onsets share the error of HSE06's gap. We have no test on such magnets, and in our tests on four magnetic dioxides of actinides HSE06 missed the measured gap by 0.3 eV on average.", "Coordinates of k are in the reciprocal axes of the conventional cell.", "The remaining notes are on the crystal's structure and ground state.", "A partly filled 5f shell has several states in r²SCAN, and a calculation can end in one that is up to 0.1 eV per atom above the lowest, with another gap and another ranking of the magnetic orders.", "r²SCAN puts the filled 5f levels of plutonium too high and the empty ones too low, so the real gap may be much wider than r²SCAN's, as it was by 1.5 to 2 eV in our tests of three dioxides.", "The ground state's two gaps alone don't show whether spin–orbit coupling has inverted the bands.", "With spin–orbit coupling a gap in r²SCAN is usually too narrow, unless the bands are inverted, so it needn't be nearer the real one than the gap without.", "r²SCAN can choose the wrong magnetic order, or give one to a crystal that really has none."], "caution": "Some of these results are doubtful; see the notes after them.", "values": {"refractive_index_at_long_wavelengths": 2.82, "electronic_permittivity": 7.96, "refractive_index_at_589_nm": 2.68, "abbe_number": null, "onset_of_direct_absorption_at_1_per_μm_eV": 1.7, "onset_above_band_gap_eV": 0.14, "onset_of_direct_absorption_at_10_per_μm_eV": 1.75, "direct_absorption_at_589_nm_per_μm": 23, "efficiency_of_an_ideal_solar_cell_0.5_μm_thick_by_direct_absorption_percent": 26.0}, "structure": {"cell": {"a": 8.475}, "sites": [["Tl", "8c", 0.25, 0.25, 0.25], ["Mn", "2a", 0, 0, 0], ["Pu", "6b", 0, 0.5, 0.5], ["O", "12d", 0.25, 0, 0.5], ["O", "12e", 0.267, 0, 0]], "relaxed_in": "r²SCAN", "starting_structure": "a calculated one from the Alexandria database"}, "ground_state": {"method": "r²SCAN", "program": "dft", "energy_above_hull_meV_per_atom": 175, "magnetic_order": "ferromagnetic"}, "notes_on_the_results": {"notes": ["Spin–orbit coupling takes much of r²SCAN's gap, so this spectrum, which lacks it, may be far from the real one.", "Every transition is moved up by 1.16 eV, which makes the least direct gap 1.70 eV, as in HSE06. The band gap in HSE06 is 1.56 eV, and without phonons nothing is absorbed between the two. The calculated cell is nearly 4 copies of a smaller one, whose bands it folds together, so the least direct gap here may be an indirect gap of that smaller cell.", "The transition across r²SCAN's least direct gap, at a point near k = (0.5, 0.5, 0.25) in this cell's folded zone, is weak: its Kane energy 2|p|²/m is 0.08 eV, as a mean over polarisations. The first transition at that point whose mean Kane energy is 1 eV or more lies 3.04 eV higher. But absorption is strong just above that gap, so the transition across the least direct gap doesn't describe the edge.", "Up to 9 eV, the mean ε₂, smoothed by 0.1 eV, has peaks of 8.3 at 1.9 eV, 7.1 at 4.1 eV, 6.7 at 7.2 eV and 7.4 at 8.6 eV.", "Light of 589 nm lies above the direct gap, so the index there is the real part of a complex one, which we haven't tested and which can change fast with the wavelength. The index doesn't rise from 656 nm to 486, where it is 3.71 and 2.31, so it has no Abbe number.", "Sunlight (AM1.5G) offers 26.8 mA/cm² above the band gap of 1.56 eV, of which a film 500 nm thick on a mirror, with no reflection at its front, absorbs 22.4 by direct transitions. With only the radiative loss of a perfect absorber with that gap, a film's efficiency would be 26.0%. That is as uncertain as the absorption near the edge.", "The shift exceeds the gap that it corrects, so the strength of the absorption near the edge is uncertain. Where that absorption is strong, the index is uncertain too, even at long wavelengths. In a magnet one shift for all transitions is crude, and those within an ion's own shell, which colour many such crystals, are missing. With Tl and Pu, spin–orbit coupling could lower the edge by anything from almost nothing to about 1.2 eV, and no value from this spectrum is corrected for that. If p, d or f levels of Tl and Pu form a band edge, spin–orbit coupling mixes them, which can brighten a weak or forbidden transition, though not one that parity forbids. r²SCAN misplaces the f levels of Pu, so the transitions from or to them are unreliable.", "The remaining notes are on the crystal's structure and ground state.", "The ground state's moments on plutonium are the spins alone, without the orbital moments that spin–orbit coupling brings. The real moments on plutonium, and their order, may be quite different, or they may vanish."]}, "run_times": {"this_property": ["HSE06 single point with band energies, 2 runs (20 atoms, 3×3×3 k-mesh, bands at 4 k-points, spin-polarised): 4.7 to 5.7 min each on 16 vCPUs (Intel Xeon).", "PBEsol+U single point, 2 runs (20 atoms, 2×2×2 k-mesh, spin-polarised): 15 to 18 s each on 4 vCPUs (Intel Xeon).", "PBEsol+U search for the lowest filling of the orbitals (20 atoms, 2×2×2 k-mesh, spin-polarised, light settings): 6.2 min on 4 vCPUs (Intel Xeon).", "r²SCAN single point with independent-particle optics, 2 runs (20 atoms, 256 k-points, spin-polarised): 78 s (1 k-point for the optics, 68 empty bands) and 8.6 min (105 empty bands, k·p interpolation between the k-points) on 16 vCPUs (Intel Xeon).", "Together these used 5.9 vCPU-hours."]}}